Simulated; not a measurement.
{"title": "H• breaking the Ge–Ge back bond of (*Ge)(*GeH)GeH₂, on Ge(110), with one H on each top Ge atom (after 1 H₂)", "sort": "a radical's attack on a back bond", "process": "chemical etching, by neutral molecules or atoms in a vacuum, with no ions, light or solvent", "equation": "(*Ge)(*GeH)GeH₂ + H(g) → (*GeH)GeH₃ + *Ge•", "notation": "A star marks an atom that is bound to the rest of the solid, a dot a dangling bond, and (g) one molecule or atom in the gas.", "surface": "Ge(110), with one H on each top Ge atom. The surface had already been through (*Ge)(*GeH)₂GeH + H₂(g) → (*Ge)(*GeH)GeH₂ + *GeH₂. Each earlier step gave the lowest such product that a search found, whatever its barrier.", "molecules": ["H, hydrogen atom"], "series": [{"series": "A radical breaks one of a surface atom's bonds (the etchant: H; the surface: Ge(110), with one H on each top Ge atom; the site: 1; the atom's end groups: H₂; the atom's bonds to the solid: 2; the atom that the radical attacks: the reacting one; the earlier steps: 1 × H₂; the kind of bond: one to the solid)", "what_changes": "the bond", "here": "to *Ge (a back bond)"}, {"series": "A radical breaks one of a surface atom's bonds (the etchant: H; the atom's end groups: H₂; the atom's bonds to the solid: 2; the atom that the radical attacks: the reacting one; the earlier steps: 1 × H₂; the kind of bond: one to the solid)", "what_changes": "the surface and its site, and where an atom has unlike bonds the one that breaks", "here": "Ge(110), with one H on each top Ge atom; site 1; (*Ge)(*GeH)GeH₂; bond to *Ge (a back bond)"}, {"series": "A radical breaks one of a surface atom's bonds (the etchant: H; the surface: Ge(110), with one H on each top Ge atom; the site: 1; the atom's end groups at first: H; the atom that the radical attacks: the reacting one; the kind of bond: one to the solid; the earlier steps' gas: H₂)", "what_changes": "the number of earlier steps on that atom, and where an atom has unlike bonds the one that breaks", "here": "1, (*Ge)(*GeH)GeH₂, bond to *Ge (a back bond)"}], "method": {"slab": "The slab was cut from the bulk crystal, with 5 atomic layers and an H-capped back. The lowest layer and its H are held. For this record DFT relaxed all but the 24 held atoms of the slab's 86 (Ge₆₀H₂₆), in a periodic cell of 12.00 by 11.31 Å at 90° (1.36 nm²) that is 25 Å high.", "dft": "Plane-wave PAW DFT, with a cutoff of 510 eV (around which the plane waves fade out), a 2×2 mesh of k-points shifted from Γ by 0.5 and 0.5 of a step, Gaussian smearing of 0.01 eV and a dipole correction. Each gas is one molecule in a box, at the same cutoff. Structures were converged on r²SCAN+rVV10's own forces, to 0.03 eV/Å unless a doubt says otherwise, by our optimiser, in which a learned potential only chooses the next point. Each energy is then a single point with a search for lower electronic states, magnetic ones included. The values in HSE06-D3(BJ), rev-vdW-DF2 and RPBE are such single points on r²SCAN+rVV10's structures, and not those methods' own minima or saddles. RPBE has no dispersion term, so can put a state that dispersion binds, as it does a large adsorbed molecule, far too high.", "search": "Paths were searched with the potential PET-MAD (PET-MAD-S 1.6, learned from r²SCAN without spin), with D3(BJ) added. From 1 choice of reacting atoms it relaxed 80 poses with the bonds half made, tried to climb from 1 of them to saddles, and drove the bonds from 26 other starts, and found 1 path. One of the lowest paths was then tried in DFT. A lower path, or another reaction altogether, may exist. Any barrier between the gas and the path's start wasn't searched for in DFT. Beside those counts, a second search from 22 new starts, with another learned potential, offered DFT no further path. Paths that begin after some other reaction were refused. That was so for 25 of the first search's tries, so another reaction may come first. The lowest product was also sought by a second search, from new starts.", "zero_point_terms": "They are harmonic, from the vibrations of 10 atoms at and around the reacting bonds, with all the others held.", "warnings": "The optimiser's points go through the program's interface for dynamics, which can warn of a trajectory's energy whenever the search jumps to an unrelated structure. A real change of electronic state at a given structure shows against its single point, and is then listed as a doubt."}, "known_errors": ["For five abstractions of H from silanes and germane by H or Br atoms in the gas, whose measured activation energies are 0.03 to 0.22 eV, r²SCAN+rVV10 and HSE06-D3(BJ) gave no barrier, and CCSD(T) on r²SCAN+rVV10's paths was 67% too low, so all missed our mark. The highest step of one atom's removal didn't predict the measured activation energies of eight whole etches of Si and SiO₂, and missed our mark. Three of those, all by halogens or their atoms, had a stage for which no path to a stable product was found, and the other five were off by 0.8 eV on average (about 80%).", "In a random 44 steps with a whole barrier, a harder search from another seed moved that by a mean 0.04 eV (3%), and lowered no highest saddle by over 0.05 eV, but in two it found only a barrier 0.3 or 0.5 eV (5 or 48%) higher. Of eight with a partial or stray path, it lowered one by 1.05 eV (75% of those barriers' mean). Of 11 with no barrier, it gave a saddle in one. ", "Energies are electronic ones, extrapolated to no smearing, with no zero-point, thermal or entropy terms and no spin–orbit coupling. They hold for this slab and coverage, and the slab's size wasn't varied for this case.", "A surface that earlier steps prepared may not be in its lowest form. ", "An earlier step can leave the site far uphill, by up to 4 eV on diamond and SiC and about 1 eV on H-ended (110) faces of Si and Ge. The next step can relieve that strain, which may then be half or more of its reaction energy."], "doubts": ["Semilocal DFT spreads an unpaired electron too widely, which usually lowers a radical's barriers, and can remove them."], "reacting_bonds": {"mechanism_searched": "The radical binds to the reacting Ge atom, and the bond parts. An attack on the bond's other atom is another step.", "site_and_mechanism": "directly", "bonds_to_form": ["Ge49–H87"], "bonds_to_break": ["Ge49–Ge45"]}, "outcome": "No barrier was found along this path. DFT followed it downhill to the reacted state. It starts 0.05 eV below the reactants apart, with the gas's nearest atom 2.9 Å from one of the surface's.", "values": [{"quantity": "barrier from the path's start to its end", "definition": "No saddle was found, in r²SCAN+rVV10. The other methods didn't test that.", "eV": {"r²SCAN+rVV10": 0.0}}, {"quantity": "reaction energy", "definition": "The energy of the path's end less that of the reactants apart. It's negative where the step releases energy. The product is the minimum in which this path ends, and may not be the lowest.", "eV": {"r²SCAN+rVV10": -1.46, "HSE06-D3(BJ)": -1.33, "rev-vdW-DF2": -1.63, "RPBE": -1.64}, "agreement": "The slab's 3 methods with dispersion agree on the sign, and span 0.30 eV, or 21% of r²SCAN+rVV10's value. RPBE, without dispersion, has the same sign as r²SCAN+rVV10.", "zero_point_term_to_add_eV": {"r²SCAN+rVV10": 0.2}}], "notes": ["A separate search over sites and conformers found no product of this equation alone that lies more than 0.05 eV below this path's."], "states": {"about": "All of these are r²SCAN+rVV10's, unless a key names another method. An atom's number is its place in the cell, and a bonded neighbour is any atom within about 1.3 times the sum of the covalent radii, which at a saddle can be a mere contact. Energies count from the surface before the step, with any arriving gas far away. Stiff vibrations are the harmonic ones above 1300 cm⁻¹, of the atoms around the reacting bonds alone. Bader's charges are left out where their basins were doubtful, and on a slab with covalent bonds between like atoms, where their signs can mislead. Löwdin's are on another scale, and are too positive by the electrons that their orbitals miss, as their mean shows. Atoms' moments are Hirshfeld's. A slab's gap and edges are those of the whole thin slab at its k-points, surface states and underside included, so they aren't the material's own. Those points omit Γ, so they can overstate even the slab's gap, and serve only to compare states. The dipole is the whole cell's, and is positive where its positive end is on top.", "in_order": [{"state": "the surface before the step", "is": "a minimum", "lengths_Å": {"Ge49–Ge45": 2.42}, "stiff_vibrations_per_cm": [2049, 2091, 2123], "bonded_neighbours_Å": {"Ge45": "Ge49 2.42, Ge39 2.44, Ge37 2.44, Ge28 2.45", "Ge49": "H85 1.52, H73 1.53, Ge45 2.42, Ge55 2.43"}, "loewdin_charges_e": {"Ge45": 0.0, "Ge49": 0.16, "mean of all atoms": 0.03}, "gap_eV": {"r²SCAN+rVV10": 2.1, "HSE06-D3(BJ)": 2.46}, "band_edges_from_the_vacuum_eV": {"r²SCAN+rVV10": {"highest_filled": -4.98, "lowest_empty": -2.88}, "HSE06-D3(BJ)": {"highest_filled": -5.14, "lowest_empty": -2.69}}, "dipole_e_Å": 0.0}, {"state": "the arriving gas", "is": "an atom of H", "bonded_neighbours_Å": {"H87": "none"}, "loewdin_charges_e": {"H87": 0.0, "mean of all atoms": 0.0}, "moments_muB": {"molecule": 1.0, "H87": 1.0}}, {"state": "the path's start", "is": "no minimum, but the point from which DFT's free relaxation began, as the potential's search placed it", "energy_eV": -0.05, "lengths_Å": {"Ge49–H87": 3.33, "Ge49–Ge45": 2.43}}, {"state": "the path's end", "is": "a minimum", "energy_eV": -1.46, "lengths_Å": {"Ge49–H87": 1.52, "Ge49–Ge45": 4.35}, "stiff_vibrations_per_cm": [2033, 2099, 2125, 2148], "bonded_neighbours_Å": {"Ge45": "Ge28 2.44, Ge37 2.44, Ge39 2.44", "Ge49": "H87 1.52, H85 1.53, H73 1.53, Ge55 2.42", "H87": "Ge49 1.52"}, "loewdin_charges_e": {"Ge45": 0.0, "Ge49": 0.28, "H87": -0.03, "mean of all atoms": 0.03}, "moments_muB": {"cell": 1.0, "Ge45": 0.48}, "gap_eV": {"r²SCAN+rVV10": 0.79, "HSE06-D3(BJ)": 1.13}, "dipole_e_Å": -0.03}]}, "structures": {"about": "Positions in Å of the reacting groups and the atoms that hold them, with the vacuum along +z. The minima and saddles are r²SCAN+rVV10's. The slab is periodic in its plane, so two bonded atoms may be printed a cell apart.", "the path's start": "Ge28 6.00 1.41 11.25; Ge37 3.97 -1.47 13.19; Ge39 7.99 -1.43 13.21; Ge45 5.97 -0.07 13.21; Ge49 5.57 0.91 15.39; Ge55 4.03 2.79 15.22; H73 4.69 -0.14 16.08; H85 6.82 1.01 16.26; H87 5.36 0.85 18.72", "the path's end": "Ge28 6.01 1.41 11.24; Ge37 3.98 -1.41 13.23; Ge39 7.98 -1.42 13.22; Ge45 5.98 -0.01 13.22; Ge49 5.05 1.81 17.06; Ge55 3.72 3.00 15.43; H73 4.00 1.51 18.14; H85 5.55 0.48 16.51; H87 6.19 2.58 17.70"}, "run_times": ["search for the lowest product with the learned potential PET-MAD and D3(BJ), 2 runs (86 to 87 atoms): 160 s each on 16 vCPUs (AMD EPYC).", "r²SCAN+rVV10 relaxation, with the learned potential PET-MAD choosing the steps, 5 runs (84 to 87 atoms): 91 to 714 s each on 16 vCPUs (AMD EPYC, Intel Xeon).", "r²SCAN+rVV10 single point, with a search for lower electronic states, 7 runs (84 to 87 atoms): 101 to 363 s each on 16 vCPUs (AMD EPYC, Intel Xeon, Intel Xeon 6975P-C).", "r²SCAN+rVV10 relaxation of a molecule in the DFT code, with the learned potential PET-MAD choosing the steps, 2 runs (1 to 2 atoms): 10 to 36 s each on 8 vCPUs (AMD EPYC).", "r²SCAN+rVV10 single point of a molecule in the DFT code, with a search for lower electronic states, 2 runs (1 to 2 atoms): 17 to 39 s each on 8 vCPUs (AMD EPYC).", "relaxations with the learned potential PET-MAD and D3(BJ) (86 atoms): 105 s on 8 vCPUs (AMD EPYC).", "search for the step's paths with the learned potential PET-MAD and D3(BJ) (87 atoms): 857 s on 16 vCPUs (AMD EPYC).", "starts for a second search with the learned potential PET-MAD and D3(BJ) (87 atoms): 96 s on 8 vCPUs (AMD EPYC).", "searches for saddles and their ends with a learned potential, and not DFT (87 atoms): 35 s on one shared H100.", "r²SCAN+rVV10 search for saddles and their ends in the DFT code, with the learned potential PET-MAD choosing the steps (87 atoms): 3,222 s on 16 vCPUs (Intel Xeon).", "first guesses at the step's saddles with the learned potential PET-MAD and D3(BJ) (87 atoms): 98 s on 16 vCPUs (AMD EPYC).", "relaxations with a learned potential, and not DFT (87 atoms): 31 s on one shared H100.", "checks of the proposed structures with the learned potential PET-MAD and D3(BJ) (87 atoms): 26 s on 8 vCPUs (AMD EPYC).", "rev-vdW-DF2 single point of a molecule in the DFT code, with a search for lower electronic states (1 atoms): 11 s on 8 vCPUs (AMD EPYC).", "RPBE single point of a molecule in the DFT code, with a search for lower electronic states (1 atoms): 8 s on 8 vCPUs (AMD EPYC).", "HSE06-D3(BJ) single point of a molecule in the DFT code, with a search for lower electronic states (1 atoms): 8 s on 8 vCPUs (AMD EPYC).", "rev-vdW-DF2 single point, with a search for lower electronic states, 2 runs (86 to 87 atoms): 171 to 211 s each on 16 vCPUs (Intel Xeon).", "RPBE single point, with a search for lower electronic states, 2 runs (86 to 87 atoms): 223 to 254 s each on 16 vCPUs (Intel Xeon).", "HSE06-D3(BJ) single point, with a search for lower electronic states, 2 runs (86 to 87 atoms): 21 to 23 s each on one H100.", "r²SCAN+rVV10 force constants by finite differences in the DFT code, 2 runs (86 to 87 atoms): 817 to 1,706 s each on 16 vCPUs (AMD EPYC, Intel Xeon).", "r²SCAN+rVV10 force constants by finite differences in the DFT code (1 atoms): 29 s on 8 vCPUs (AMD EPYC)."]}